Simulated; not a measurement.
{"formula": "MgZrIn6", "space_group": "P4/mmm", "property": "plasma frequency and Fermi velocity", "method": {"name": "r²SCAN", "program": "The DFT code and BoltzTraP2 26.3.1", "known_error": "In our tests on 28 metals, its plasma frequencies missed the measured ones by 13% in the median and were mostly too high, most of all in the magnets Fe and FeSn, at 1.7 and 2.6 times the measured."}, "notes": ["BoltzTraP2 interpolated the bands from 704 irreducible k-points. The sums over the Fermi surface are at 300 K, without spin–orbit coupling. The plasma frequency is Drude's, unscreened. All electrons are taken to have one mean free path λ, which isn't calculated. Correlations that make electrons heavier are left out."], "values": {"plasma_frequency_eV": 5.03, "rms_fermi_velocity_1e5_m_per_s": 7.09, "resistivity_times_mean_free_path_1e-16_ohm_m2": 15.0, "lowest_plasma_frequency_eV": 4.89, "highest_plasma_frequency_eV": 5.28, "resistivity_times_mean_free_path_along_best_axis_1e-16_ohm_m2": 14.1, "resistivity_times_mean_free_path_along_worst_axis_1e-16_ohm_m2": 15.5}, "structure": {"cell": {"a": 6.469, "c": 4.395}, "sites": [["Mg", "1a", 0, 0, 0], ["Zr", "1c", 0.5, 0.5, 0], ["In", "2f", 0, 0.5, 0], ["In", "4k", 0.2486, 0.2486, 0.5]], "relaxed_in": "r²SCAN", "starting_structure": "a calculated one from the Alexandria database"}, "ground_state": {"method": "r²SCAN", "program": "dft", "energy_above_hull_meV_per_atom": 59, "magnetic_order": "none"}, "notes_on_the_results": {"notes": ["The plasma frequency is 4.89 eV in the ab plane and 5.28 along c, with a root mean square of 5.03. On their own k-mesh, these sums have 0.44 states per eV and atom at the Fermi level.", "The resistivity times λ is 15.5 × 10⁻¹⁶ Ω m² in the ab plane and 14.1 along c, with a harmonic mean of 15.0."]}, "run_times": {"this_property": ["r²SCAN single point with band energies, 2 runs (8 atoms, 216 k-points): 11 s (bands at 54 k-points) and 16 s (bands at 120 k-points) on 4 vCPUs (AMD EPYC).", "r²SCAN single point with band energies, 5 runs (8 atoms, 216 k-points): from 10 s (bands at 288 k-points) to 14 s (bands at 320 k-points) on 16 vCPUs (AMD EPYC), summing to 64 s.", "BoltzTraP2, band interpolation and Boltzmann transport, 4 runs (8 atoms, 5 bands): from 6 s (120 irreducible k-points) to 8 s (704 irreducible k-points) on 4 vCPUs (AMD EPYC), summing to 29 s.", "Together these used 21 vCPU-minutes."]}}